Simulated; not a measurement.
{"formula": "Na2LiNpCl8", "space_group": "P2/m", "property": "Mössbauer parameters", "of": {"nucleus": "237Np"}, "method": {"name": "r²SCAN", "program": "dft", "known_error": "In our tests its isomer shifts missed 6 measured ones by 6 mm/s on average, of a range of 92."}, "notes": ["The parameters are for atoms at rest. They are calculated with harder PAW data than usual. Velocities are for the γ ray of 59.54 keV. They are calculated without the U, on the structure and in the magnetic order that r²SCAN+U gave. The coupling is eQVzz, for the ground level's tabulated quadrupole moment Q of +3886 mb (Stone, IAEA, INDC(NDS)-0833, 2021).", "The isomer shift is against NpAl₂, from the density at the nucleus by a straight line that is fitted to the measured shifts of 6 sites. So few sites, of which only one is in a metal, make the known error itself unsure. The one of Np(VI) was missed by 16 mm/s when it was left out of the fit. We haven't compared this nucleus's calculated couplings with measured ones.", "Spin–orbit coupling is left out, which can move the gradients at and beside Np. In our tests it moved some heavy elements' by next to nothing, and Bi's in Bi₂Se₃ by over half.", "The gradients are those of the magnetic state, whose order, uneven filling of the orbitals or slight distortion can give a site a gradient or an asymmetry that the structure's symmetry forbids.", "The remaining notes are on the crystal's structure and ground state.", "The ground state's moments on neptunium are the spins alone, without the orbital moments that spin–orbit coupling brings. The real moments on neptunium, and their order, may be quite different, or they may vanish.", "r²SCAN+U can choose the wrong magnetic order, or give one to a crystal that really has none."], "caution": "The crystal's structure or ground state is in some doubt; see the notes after the results.", "values": {"sites": {"Np": {"isomer_shift_mm_per_s": -25, "quadrupole_coupling_mm_per_s": null}}}, "structure": {"cell": {"a": 6.155, "b": 8.303, "c": 6.45, "beta": 95.74}, "sites": [["Na", "2i", 0, 0.2187, 0], ["Li", "1g", 0.5, 0, 0.5], ["Np", "1h", 0.5, 0.5, 0.5], ["Cl", "2m", 0.2441, 0, 0.2146], ["Cl", "2n", 0.2302, 0.5, 0.1721], ["Cl", "4o", 0.2781, 0.2846, 0.6548]], "relaxed_in": "r²SCAN+U (U = 1 eV on Np)", "starting_structure": "a calculated one from the Alexandria database"}, "ground_state": {"method": "r²SCAN+U", "program": "dft", "energy_above_hull_meV_per_atom": 102, "magnetic_order": "ferromagnetic", "kind_of_order_is_decided_in_this_method": false}, "notes_on_the_results": {"notes": ["At Np the calculation gives a quadrupole coupling eQVzz of +15.73 mm/s, from Vzz = +8.04 at 49° to its shortest bond (to Cl) and η = 0.27, with Vzz in 10²¹ V/m².", "No quadrupole coupling is given as a value, since the f shell may be partly filled, and this calculation can't be relied on for which of its orbitals are filled.", "No hyperfine field is given, since at Np it usually comes mostly from the 5f electrons' orbital moment, which needs spin–orbit coupling.", "The remaining notes are on the crystal's structure and ground state.", "The magnetic order is undecided, since the lowest states are too close to rank with confidence.", "The gap depends on the order: in r²SCAN+U and on the same k-points, another state, with opposed spins and no net moment, has a gap that is 0.06 eV wider.", "The electrons with a U may settle in several states, and this is the lowest that a search found in this cell."]}, "run_times": {"this_property": ["r²SCAN single point (12 atoms, 36 k-points, spin-polarised): 68 s on 4 vCPUs (Intel Xeon).", "r²SCAN single point (12 atoms, 126 k-points, spin-polarised): 36 s on 16 vCPUs (Intel Xeon).", "r²SCAN single point with electric field gradients (12 atoms, 126 k-points, spin-polarised, 800 eV cutoff): 1.9 min on 16 vCPUs (Intel Xeon).", "Together these used 44 vCPU-minutes."]}}